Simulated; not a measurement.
{"formula": "HfTiMoAl", "space_group": "F-43m", "property": "orbital make-up of the electronic states", "method": {"name": "r²SCAN, with Löwdin's projections of the states", "program": "our DFT code", "known_error": "In our tests on 61 crystals, our DFT code and VASP agreed within 0.05 eV on a centre and 1 point on a share nine times in ten, but another choice of orbitals often changes a share by 10 to 60% of itself, and typically moves a centre by 0.1 eV, or by 0.3 for an early metal's d and 0.7 for a metal's p."}, "notes": ["Our DFT code projects the states on free atoms' orbitals, made orthogonal by Löwdin's method, and our own script averages over energy, so counts and shares are approximate.", "A shell's centre is the mean energy of the middle 80% of its filled states, over all its element's atoms, and its marks are the means around their 10% and 90% points. Its count includes its share of the bonds, so a formally empty shell has one too.", "Energies are from the Fermi level, and states are counted down to −17 eV. A shell may have gaps between its marks, so its centre is a mean and needn't be a level. Weight in a distant band can pull a mark far out, and the centre too.", "Densities of states are of both spins, and are converged to about 5%, except beside narrow peaks and in dips. Those at the Fermi level are averaged over about 0.1 eV, so beside a steep edge they take in its tail.", "The rest of the states lies in shells that aren't named, such as most elements' outer s, or in no orbital, as between the atoms. Most metals' empty p shells aren't projected on, so their neighbours' counts and shares take in part of that weight.", "These states are calculated without spin–orbit coupling, which would split Hf 5d."], "values": {"filled_shells": {"Hf 5d": {"electrons_per_atom": 3.1, "centre_eV": -2.0, "lower_mark_eV": -4.5, "upper_mark_eV": -0.5}, "Ti 3d": {"electrons_per_atom": 2.8, "centre_eV": -1.48, "lower_mark_eV": -3.5, "upper_mark_eV": -0.3}, "Mo 4d": {"electrons_per_atom": 5.5, "centre_eV": -1.62, "lower_mark_eV": -3.5, "upper_mark_eV": -0.7}, "Al 3p": {"electrons_per_atom": 2.5, "centre_eV": -2.52, "lower_mark_eV": -4.4, "upper_mark_eV": -0.6}}, "states_at_the_fermi_level_per_eV_per_atom": 0.66, "mean_states_per_eV_per_atom_in_ranges_from_the_fermi_level": {"−1.5 to 0 eV": 1.16, "−0.3 to 0 eV": 0.65, "0 to 0.3 eV": 0.51, "0 to 1.5 eV": 0.7}, "shares_at_the_fermi_level_percent": {"Ti 3d": 42, "Hf 5d": 29, "Mo 4d": 13, "Al 3p": 7, "the rest": 10}, "states_at_the_fermi_level_per_eV_per_atom_of_its_element": {"Hf 5d": 0.75, "Ti 3d": 1.09, "Mo 4d": 0.34, "Al 3p": 0.17}}, "structure": {"cell": {"a": 6.509}, "sites": [["Hf", "4a", 0, 0, 0], ["Ti", "4b", 0.5, 0.5, 0.5], ["Mo", "4c", 0.25, 0.25, 0.25], ["Al", "4d", 0.75, 0.75, 0.75]], "relaxed_in": "r²SCAN", "starting_structure": "a calculated one from the Alexandria database"}, "ground_state": {"method": "r²SCAN", "program": "our DFT code", "energy_above_hull_meV_per_atom": 59, "magnetic_order": "none"}, "notes_on_the_results": {"notes": ["Within 1.5 eV of the Fermi level the density of states, per eV and atom and averaged over about 0.1 eV, is highest (2.34) at −1.25 eV. It stays above half of that from −1.43 to −0.88 eV. Within 1.5 eV of the Fermi level it is lowest (0.21) at +0.60 eV."]}, "run_times": {"this_property": ["Our DFT code, r²SCAN single point with density of states (4 atoms, 10×10×10 k-mesh, 18×18×18 k-mesh for the density of states): 28 s on 4 vCPUs (Intel Xeon)."]}}